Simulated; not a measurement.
{"series": "Core levels after adsorption of compounds of Zr on bare α-Al₂O₃(0001)", "what_changes": "the ligands", "about": "These values are gathered from the members' own records, and the series may have further members that aren't given here. A pair of members is compared in the methods that have both. The methods disagree on it if two put it in opposite orders, each by more than any stated margin, and it's otherwise too close to tell if one is within that margin. Signs are counted likewise. A percentage is null where the mean size is within the margin. Agreement between methods doesn't show that they're right.", "quantities": [{"quantity": "Zr 3d5/2 binding energy from the clean face's vacuum level, in eV", "methods_and_checks": ["Plane-wave PAW DFT in VASP 6.6.1, as the difference of total energies with and without a core hole, corrected on a surface for the hole's periodic images. Each functional takes the same structure, which r²SCAN+rVV10 in our DFT code relaxed, mostly from a learned potential's proposal. Each element's binding energies are tied to one measured line, so the functionals' agreement on their size shows little, and it's their changes between members that test them. The runs have a frozen core, and on our test molecules r²SCAN's 2p shifts of Al, Si, P and S were on average 6 to 7% larger than all-electron PySCF's, by up to 0.6 eV, and some metals' were off by as large a share or more. A small shift whose initial- and final-state parts nearly cancel can be off by a larger one. A member with unlike atoms of an element gives the sort that its note names. Unless the quantity names an element, that atom can be of another element from one member to the next, as the one that binds comes first. Outside metals each face has its own zero, its vacuum level, so a change of binding energy between faces includes that of their potentials, and spectra wouldn't show it as it stands. Members can differ in their site and coverage, and their own records have the known errors."], "members": [{"member": "ZrCl4", "note": "3d5/2 of Zr in ZrCl4, bonded to 4 Cl, and to 3 O of the surface; its own record has a doubt; its sort is unchecked against measurements. Its energy was slow to settle, probably as electrons drifted into a level that the hole pulls down, so every functional's value may include some or all of that transfer.", "r²SCAN": 187.99, "HSE06": 188.03, "PBEsol": 187.54}, {"member": "Zr(NMe2)4", "note": "3d5/2 of Zr in Zr(NMe2)4, bonded to 4 N, and to 3 O of the surface; its sort is unchecked against measurements", "r²SCAN": 186.98, "HSE06": 187.03, "PBEsol": 186.62}, {"member": "ZrCp(NMe2)3", "note": "3d5/2 of Zr in ZrCp(NMe2)3, bonded to 3 N and C, and to 3 O of the surface; its own record has a doubt; its sort is unchecked against measurements", "r²SCAN": 186.78, "HSE06": 186.84, "PBEsol": 186.43}, {"member": "Zr(NEtMe)4", "note": "3d5/2 of Zr in Zr(NEtMe)4, bonded to 4 N, and to 3 O of the surface; its sort is unchecked against measurements", "r²SCAN": 186.95, "HSE06": 187.01, "PBEsol": 186.6}], "agreement": {"margin": 0.1, "all methods": {"on_each_member's_sign": {"agree": 4, "disagree": 0}, "on_each_pair's_order": {"agree": 5, "disagree": 0, "too_close_to_tell": 1}}, "HSE06 against r²SCAN": {"on_each_member's_sign": {"agree": 4, "disagree": 0}, "on_each_pair's_order": {"agree": 5, "disagree": 0, "too_close_to_tell": 1}, "mean_difference": 0.0525, "mean_absolute_difference_as_percent_of_the_mean_size": 0.0, "mean_absolute_difference_in_changes_between_members_as_percent_of_their_mean_size": 1.9}, "PBEsol against r²SCAN": {"on_each_member's_sign": {"agree": 4, "disagree": 0}, "on_each_pair's_order": {"agree": 5, "disagree": 0, "too_close_to_tell": 1}, "mean_difference": -0.377, "mean_absolute_difference_as_percent_of_the_mean_size": 0.2, "mean_absolute_difference_in_changes_between_members_as_percent_of_their_mean_size": 8.5}}}, {"quantity": "shift of the named atom's line from the free molecule's, in eV", "methods_and_checks": ["Plane-wave PAW DFT in VASP 6.6.1, as the difference of total energies with and without a core hole, corrected on a surface for the hole's periodic images. Each functional takes the same structure, which r²SCAN+rVV10 in our DFT code relaxed, mostly from a learned potential's proposal. Each element's binding energies are tied to one measured line, so the functionals' agreement on their size shows little, and it's their changes between members that test them. The runs have a frozen core, and on our test molecules r²SCAN's 2p shifts of Al, Si, P and S were on average 6 to 7% larger than all-electron PySCF's, by up to 0.6 eV, and some metals' were off by as large a share or more. A small shift whose initial- and final-state parts nearly cancel can be off by a larger one. A member with unlike atoms of an element gives the sort that its note names. Unless the quantity names an element, that atom can be of another element from one member to the next, as the one that binds comes first. Outside metals each face has its own zero, its vacuum level, so a change of binding energy between faces includes that of their potentials, and spectra wouldn't show it as it stands. Members can differ in their site and coverage, and their own records have the known errors."], "members": [{"member": "ZrCl4", "note": "3d5/2 of Zr in ZrCl4, bonded to 4 Cl, and to 3 O of the surface; counted from free ZrCl4's Zr bonded to 4 Cl; its own record has a doubt; its sort is unchecked against measurements. Its energy was slow to settle, probably as electrons drifted into a level that the hole pulls down, so every functional's value may include some or all of that transfer.", "r²SCAN": -1.36, "HSE06": -1.32, "PBEsol": -1.42}, {"member": "Zr(NMe2)4", "note": "3d5/2 of Zr in Zr(NMe2)4, bonded to 4 N, and to 3 O of the surface; counted from free Zr(NMe2)4's Zr bonded to 4 N; its sort is unchecked against measurements", "r²SCAN": 1.76, "HSE06": 1.81, "PBEsol": 1.69}, {"member": "ZrCp(NMe2)3", "note": "3d5/2 of Zr in ZrCp(NMe2)3, bonded to 3 N and C, and to 3 O of the surface; counted from free ZrCp(NMe2)3's Zr bonded to 3 N and 5 C; its own record has a doubt; its sort is unchecked against measurements", "r²SCAN": 1.32, "HSE06": 1.44, "PBEsol": 1.24}, {"member": "Zr(NEtMe)4", "note": "3d5/2 of Zr in Zr(NEtMe)4, bonded to 4 N, and to 3 O of the surface; counted from free Zr(NEtMe)4's Zr bonded to 4 N; its sort is unchecked against measurements", "r²SCAN": 1.8, "HSE06": 1.86, "PBEsol": 1.73}], "agreement": {"margin": 0.1, "all methods": {"on_each_member's_sign": {"agree": 4, "disagree": 0}, "on_each_pair's_order": {"agree": 5, "disagree": 0, "too_close_to_tell": 1}}, "HSE06 against r²SCAN": {"on_each_member's_sign": {"agree": 4, "disagree": 0}, "on_each_pair's_order": {"agree": 5, "disagree": 0, "too_close_to_tell": 1}, "mean_difference": 0.0675, "mean_absolute_difference_as_percent_of_the_mean_size": 4.3, "mean_absolute_difference_in_changes_between_members_as_percent_of_their_mean_size": 2.5}, "PBEsol against r²SCAN": {"on_each_member's_sign": {"agree": 4, "disagree": 0}, "on_each_pair's_order": {"agree": 5, "disagree": 0, "too_close_to_tell": 1}, "mean_difference": -0.07, "mean_absolute_difference_as_percent_of_the_mean_size": 4.5, "mean_absolute_difference_in_changes_between_members_as_percent_of_their_mean_size": 0.6}}}, {"quantity": "shift from the substrate's own line, of a surface atom that the species has changed, in eV", "methods_and_checks": ["Plane-wave PAW DFT in VASP 6.6.1, as the difference of total energies with and without a core hole, corrected on a surface for the hole's periodic images. Each functional takes the same structure, which r²SCAN+rVV10 in our DFT code relaxed, mostly from a learned potential's proposal. Each element's binding energies are tied to one measured line, so the functionals' agreement on their size shows little, and it's their changes between members that test them. The runs have a frozen core, and on our test molecules r²SCAN's 2p shifts of Al, Si, P and S were on average 6 to 7% larger than all-electron PySCF's, by up to 0.6 eV, and some metals' were off by as large a share or more. A small shift whose initial- and final-state parts nearly cancel can be off by a larger one. A member with unlike atoms of an element gives the sort that its note names. Unless the quantity names an element, that atom can be of another element from one member to the next, as the one that binds comes first. Outside metals each face has its own zero, its vacuum level, so a change of binding energy between faces includes that of their potentials, and spectra wouldn't show it as it stands. Members can differ in their site and coverage, and their own records have the known errors."], "members": [{"member": "ZrCl4", "note": "1s of surface O bonded to 3 Al, and to Zr of the species; the mean of 1 at 0.79 and 2 at 1.07 in r²SCAN; its sort is unchecked against measurements", "r²SCAN": 0.98, "HSE06": 1.04, "PBEsol": 0.94}, {"member": "Zr(NMe2)4", "note": "1s of surface O bonded to 3 Al, and to Zr of the species; its sort is unchecked against measurements", "r²SCAN": 0.34, "HSE06": 0.4, "PBEsol": 0.33}, {"member": "ZrCp(NMe2)3", "note": "1s of surface O bonded to 3 Al, and to Zr of the species; the mean of 2 at 0.10 and 1 at 0.72 in r²SCAN; its own record has a doubt; its sort is unchecked against measurements", "r²SCAN": 0.31, "HSE06": 0.35, "PBEsol": 0.28}, {"member": "Zr(NEtMe)4", "note": "1s of surface O bonded to 3 Al, and to Zr of the species; its sort is unchecked against measurements", "r²SCAN": 0.34, "HSE06": 0.4, "PBEsol": 0.31}], "agreement": {"margin": 0.1, "all methods": {"on_each_member's_sign": {"agree": 4, "disagree": 0}, "on_each_pair's_order": {"agree": 3, "disagree": 0, "too_close_to_tell": 3}}, "HSE06 against r²SCAN": {"on_each_member's_sign": {"agree": 4, "disagree": 0}, "on_each_pair's_order": {"agree": 3, "disagree": 0, "too_close_to_tell": 3}, "mean_difference": 0.055, "mean_absolute_difference_as_percent_of_the_mean_size": 11.2, "mean_absolute_difference_in_changes_between_members_as_percent_of_their_mean_size": 3.0}, "PBEsol against r²SCAN": {"on_each_member's_sign": {"agree": 4, "disagree": 0}, "on_each_pair's_order": {"agree": 3, "disagree": 0, "too_close_to_tell": 3}, "mean_difference": -0.0275, "mean_absolute_difference_as_percent_of_the_mean_size": 5.6, "mean_absolute_difference_in_changes_between_members_as_percent_of_their_mean_size": 4.5}}}, {"quantity": "N 1s binding energy from the clean face's vacuum level, in eV", "methods_and_checks": ["Plane-wave PAW DFT in VASP 6.6.1, as the difference of total energies with and without a core hole, corrected on a surface for the hole's periodic images. Each functional takes the same structure, which r²SCAN+rVV10 in our DFT code relaxed, mostly from a learned potential's proposal. Each element's binding energies are tied to one measured line, so the functionals' agreement on their size shows little, and it's their changes between members that test them. The runs have a frozen core, and on our test molecules r²SCAN's 2p shifts of Al, Si, P and S were on average 6 to 7% larger than all-electron PySCF's, by up to 0.6 eV, and some metals' were off by as large a share or more. A small shift whose initial- and final-state parts nearly cancel can be off by a larger one. A member with unlike atoms of an element gives the sort that its note names. Unless the quantity names an element, that atom can be of another element from one member to the next, as the one that binds comes first. Outside metals each face has its own zero, its vacuum level, so a change of binding energy between faces includes that of their potentials, and spectra wouldn't show it as it stands. Members can differ in their site and coverage, and their own records have the known errors."], "members": [{"member": "Zr(NMe2)4", "note": "1s of N in Zr(NMe2)4, bonded to 2 C and Zr, and to Al of the surface; its sort is unchecked against measurements", "r²SCAN": 403.64, "HSE06": 403.72, "PBEsol": 403.81}, {"member": "ZrCp(NMe2)3", "note": "1s of N in ZrCp(NMe2)3, bonded to 2 C and Zr, and to Al of the surface; its own record has a doubt; its sort is unchecked against measurements", "r²SCAN": 403.27, "HSE06": 403.35, "PBEsol": 403.45}, {"member": "Zr(NEtMe)4", "note": "1s of N in Zr(NEtMe)4, bonded to 2 C and Zr, and to Al of the surface; its sort is unchecked against measurements", "r²SCAN": 403.45, "HSE06": 403.54, "PBEsol": 403.63}], "agreement": {"margin": 0.1, "all methods": {"on_each_member's_sign": {"agree": 3, "disagree": 0}, "on_each_pair's_order": {"agree": 3, "disagree": 0}}, "HSE06 against r²SCAN": {"on_each_member's_sign": {"agree": 3, "disagree": 0}, "on_each_pair's_order": {"agree": 3, "disagree": 0}, "mean_difference": 0.0833, "mean_absolute_difference_as_percent_of_the_mean_size": 0.0, "mean_absolute_difference_in_changes_between_members_as_percent_of_their_mean_size": 2.7}, "PBEsol against r²SCAN": {"on_each_member's_sign": {"agree": 3, "disagree": 0}, "on_each_pair's_order": {"agree": 3, "disagree": 0}, "mean_difference": 0.177, "mean_absolute_difference_as_percent_of_the_mean_size": 0.0, "mean_absolute_difference_in_changes_between_members_as_percent_of_their_mean_size": 2.7}}}, {"quantity": "C 1s binding energy from the clean face's vacuum level, in eV", "methods_and_checks": ["Plane-wave PAW DFT in VASP 6.6.1, as the difference of total energies with and without a core hole, corrected on a surface for the hole's periodic images. Each functional takes the same structure, which r²SCAN+rVV10 in our DFT code relaxed, mostly from a learned potential's proposal. Each element's binding energies are tied to one measured line, so the functionals' agreement on their size shows little, and it's their changes between members that test them. The runs have a frozen core, and on our test molecules r²SCAN's 2p shifts of Al, Si, P and S were on average 6 to 7% larger than all-electron PySCF's, by up to 0.6 eV, and some metals' were off by as large a share or more. A small shift whose initial- and final-state parts nearly cancel can be off by a larger one. A member with unlike atoms of an element gives the sort that its note names. Unless the quantity names an element, that atom can be of another element from one member to the next, as the one that binds comes first. Outside metals each face has its own zero, its vacuum level, so a change of binding energy between faces includes that of their potentials, and spectra wouldn't show it as it stands. Members can differ in their site and coverage, and their own records have the known errors."], "members": [{"member": "Zr(NMe2)4", "note": "1s of C in Zr(NMe2)4, bonded to 3 H and N; its sort is unchecked against measurements", "r²SCAN": 290.63, "HSE06": 290.64, "PBEsol": 290.64}, {"member": "ZrCp(NMe2)3", "note": "1s of C in ZrCp(NMe2)3, bonded to H and 2 C, and to Al of the surface; its own record has a doubt; its sort is unchecked against measurements", "r²SCAN": 289.33, "HSE06": 289.4, "PBEsol": 289.43}, {"member": "Zr(NEtMe)4", "note": "1s of C in Zr(NEtMe)4, bonded to 3 H and N; its sort is unchecked against measurements", "r²SCAN": 290.49, "HSE06": 290.52, "PBEsol": 290.46}], "agreement": {"margin": 0.1, "all methods": {"on_each_member's_sign": {"agree": 3, "disagree": 0}, "on_each_pair's_order": {"agree": 3, "disagree": 0}}, "HSE06 against r²SCAN": {"on_each_member's_sign": {"agree": 3, "disagree": 0}, "on_each_pair's_order": {"agree": 3, "disagree": 0}, "mean_difference": 0.0367, "mean_absolute_difference_as_percent_of_the_mean_size": 0.0, "mean_absolute_difference_in_changes_between_members_as_percent_of_their_mean_size": 4.6}, "PBEsol against r²SCAN": {"on_each_member's_sign": {"agree": 3, "disagree": 0}, "on_each_pair's_order": {"agree": 3, "disagree": 0}, "mean_difference": 0.0267, "mean_absolute_difference_as_percent_of_the_mean_size": 0.0, "mean_absolute_difference_in_changes_between_members_as_percent_of_their_mean_size": 10.0}}}]}